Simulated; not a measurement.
{"formula": "VPdAu6", "space_group": "P4/mmm", "property": "Mössbauer parameters", "of": {"nucleus": "197Au"}, "method": {"name": "r²SCAN", "program": "dft", "known_error": "Those of linear gold(I) were 11 to 38% too small, and those of square-planar gold(III) up to 1.9 mm/s off, most of all where the measured one is near zero. These runs use the DFT code's usual PAW data, as the ground state did."}, "notes": ["The hyperfine field rests on the calculated magnetic order, leaves out its orbital and dipolar parts, which can be as large, and isn't given as a value. It has hardly been tested at this nucleus, and may be several times off.", "Spin–orbit coupling is left out, which can move the gradients at and beside Au. In our tests it moved some heavy elements' by next to nothing, and Bi's in Bi₂Se₃ by over half.", "The gradients are those of the magnetic state, whose order, uneven filling of the orbitals or slight distortion can give a site a gradient or an asymmetry that the structure's symmetry forbids.", "Where the asymmetry is near 1, the signs and Vzz's axis say little.", "A range runs over a site's atoms, which the magnetic state makes differ.", "The remaining notes are on the crystal's structure and ground state.", "r²SCAN can give a metal moments that are too large, or that the real one lacks, and can choose the wrong order."], "caution": "The crystal's structure or ground state is in some doubt; see the notes after the results.", "structure": {"cell": {"a": 5.898, "c": 3.902}, "sites": [["V", "1a", 0, 0, 0], ["Pd", "1c", 0.5, 0.5, 0], ["Au", "2f", 0, 0.5, 0], ["Au", "4k", 0.2462, 0.2462, 0.5]], "relaxed_in": "r²SCAN", "starting_structure": "a calculated one from the Alexandria database"}, "values": {"sites": {"Au1": {"isomer_shift_mm_per_s": null, "quadrupole_splitting_mm_per_s": {"from": -0.37, "to": 0.35}, "Vzz_1e21_V_per_m2": {"from": -3.44, "to": 2.98}, "asymmetry": {"from": 0.04, "to": 0.77}, "contact_hyperfine_field_T": null}, "Au2": {"isomer_shift_mm_per_s": null, "quadrupole_splitting_mm_per_s": -0.41, "Vzz_1e21_V_per_m2": -3.39, "asymmetry": 0.91, "Vzz_axis": "at right angles to c", "contact_hyperfine_field_T": null}}}, "ground_state": {"method": "r²SCAN", "program": "dft", "energy_above_hull_meV_per_atom": 58, "magnetic_order": "antiferromagnetic"}, "notes_on_the_results": {"notes": ["The parameters are for atoms at rest. Velocities are for the γ ray of 77.3 keV. The splitting has the sign of eQVzz, for the ground level's tabulated quadrupole moment Q of +547 mb (Stone, IAEA, INDC(NDS)-0833, 2021). A site's number counts its element's sites in the structure's order.", "At Au1 the isomer shift comes out as 0.00 to +0.36 mm/s.", "At Au1 the calculation gives a contact hyperfine field of size 0.0 to 11.8 T.", "At Au2 the isomer shift comes out as +1.00 mm/s.", "At Au2 the calculation gives a contact hyperfine field of zero.", "By Löwdin's projections in the DFT code, Au1's d orbitals hold 9.72 electrons, and dxy + dx²−y² − (dxz + dyz)/2 − dz² is −0.02, with z along the axis of Vzz; Au2's d orbitals hold 9.73 electrons, and dxy + dx²−y² − (dxz + dyz)/2 − dz² is −0.01, with z along the axis of Vzz. These counts move charge from anions to cations, so they compare only between sites with like neighbours, and to about 0.03 electron. A positive imbalance makes Vzz more positive, but uneven p orbitals, which aren't counted, often outweigh it.", "The isomer shift is against a source in Pt, from the density at the nucleus by a straight line that is fitted to the measured shifts of 12 sites. It misses those by nearly a fifth of their range, so the shift isn't given as a value.", "The remaining notes are on the crystal's structure and ground state.", "In its magnetic order, a distortion strains the crystal by up to 0.6%, which is averaged out in the structure that is given."]}, "run_times": {"this_property": ["r²SCAN single point with electric field gradients (16 atoms, 672 k-points, spin-polarised): 3.5 min on 16 vCPUs (Intel Xeon).", "r²SCAN single point with electric field gradients on a coarser k-mesh as a check (16 atoms, 360 k-points, spin-polarised): 2.0 min on 16 vCPUs (Intel Xeon).", "r²SCAN single point (16 atoms, 360 k-points, spin-polarised): 60 s on 16 vCPUs (AMD EPYC).", "Together these used 1.7 vCPU-hours."]}}